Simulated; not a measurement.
{"formula": "La3OsO7", "space_group": "Cmcm", "property": "electric field gradients and quadrupole couplings", "method": {"name": "r²SCAN", "program": "dft", "known_error": "These runs use the DFT code's usual PAW data, as the ground state did."}, "notes": ["The gradients are for atoms at rest. Vzz is the tensor's principal value of largest size. A coupling is the size of eQVzz/h, for the isotope's tabulated quadrupole moment Q (Stone, IAEA, INDC(NDS)-0833, 2021). A site's number counts its element's sites in the structure's order.", "Spin–orbit coupling is left out, which can move the gradients at and beside Os. In our tests it moved some heavy elements' by next to nothing, and Bi's in Bi₂Se₃ by over half.", "We haven't compared a gradient at Os with measurement, so the known error doesn't cover it.", "The gradients are those of the magnetic state, whose order, uneven filling of the orbitals or slight distortion can give a site a gradient or an asymmetry that the structure's symmetry forbids. Where it makes a site's atoms differ, the largest is given. An NQR line leaves out the hyperfine field of that order, which would split it.", "The gradient at Os depends on how its open d shell is filled, which spin–orbit coupling, left out here, can change. In our tests on four salts of Fe with nearly degenerate d orbitals, the splittings were mostly 1.6 to 3 times too large.", "The remaining notes are on the crystal's structure and ground state.", "With spin–orbit coupling a gap in r²SCAN is usually too narrow, so it needn't be nearer the real one than the gap without.", "The magnetic orders were compared without spin–orbit coupling, which is strong on Os, and can change which is lowest.", "r²SCAN can choose the wrong magnetic order, or give one to a crystal that really has none."], "caution": "Some of these results are doubtful; see the notes after them.", "structure": {"cell": {"a": 11.211, "b": 7.509, "c": 7.636}, "sites": [["La", "4a", 0, 0, 0], ["La", "8g", 0.2235, 0.3105, 0.25], ["Os", "4b", 0, 0.5, 0], ["O", "4c", 0, 0.4299, 0.25], ["O", "8g", 0.1303, 0.0306, 0.25], ["O", "16h", 0.1235, 0.3168, 0.538]], "relaxed_in": "r²SCAN", "starting_structure": "a calculated one from the Materials Project"}, "values": {"sites": {"La1": {"Vzz_1e21_V_per_m2": -21.1, "asymmetry": 0.96, "isotope": "139La", "quadrupole_coupling_size_MHz": 105, "highest_NQR_line_MHz": 20.3}, "La2": {"Vzz_1e21_V_per_m2": -19.7, "asymmetry": 0.86, "isotope": "139La", "quadrupole_coupling_size_MHz": 98.2, "highest_NQR_line_MHz": 19.4}, "Os": {"Vzz_1e21_V_per_m2": 18.6, "asymmetry": 0.12, "Vzz_axis": "towards a neighbouring O", "isotope": "189Os", "quadrupole_coupling_size_MHz": 386, "highest_NQR_line_MHz": 193}, "O1": {"Vzz_1e21_V_per_m2": 9.32, "asymmetry": 0.16, "isotope": "17O", "quadrupole_coupling_size_MHz": 5.77, "highest_NQR_line_MHz": 1.72}, "O2": {"Vzz_1e21_V_per_m2": -1.14, "asymmetry": 0.9, "isotope": "17O", "quadrupole_coupling_size_MHz": 0.707, "highest_NQR_line_MHz": 0.19}, "O3": {"Vzz_1e21_V_per_m2": 5.68, "asymmetry": 0.34, "isotope": "17O", "quadrupole_coupling_size_MHz": 3.51, "highest_NQR_line_MHz": 1.03}}}, "ground_state": {"method": "r²SCAN", "program": "dft", "energy_above_hull_meV_per_atom": 0, "magnetic_order": "antiferromagnetic"}, "notes_on_the_results": {"notes": ["Among the atoms of Os, Vzz lies along 2 different directions.", "By Löwdin's projections in the DFT code, Os's d orbitals hold 5.72 electrons, and dxy + dx²−y² − (dxz + dyz)/2 − dz² is +0.05, with z along the axis of Vzz. These counts move charge from anions to cations, so they compare only between sites with like neighbours, and to about 0.03 electron. A positive imbalance makes Vzz more positive, but uneven p orbitals, which aren't counted, often outweigh it.", "Where the asymmetry is near 1, Vzz's sign and axis say little.", "The remaining notes are on the crystal's structure and ground state.", "The ground state's band edges weren't searched for again with spin–orbit coupling, so its gap with that may be too wide.", "Without a U, the gap in r²SCAN of a compound with moments on an open d shell can be several times too narrow."]}, "run_times": {"this_property": ["r²SCAN single point with electric field gradients (44 atoms, 75 k-points, spin-polarised): 43 s on 16 vCPUs (Intel Xeon).", "r²SCAN single point (44 atoms, 75 k-points, spin-polarised): 72 s on 16 vCPUs (AMD EPYC).", "Together these used 31 vCPU-minutes."]}}